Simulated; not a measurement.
{"formula": "DyTeI", "space_group": "Pmmn", "property": "effective masses", "method": {"name": "r²SCAN+rVV10 without spin–orbit coupling or phonons, as the bare bands' conductivity masses, averaged over each edge's carriers at 300 K", "program": "Our DFT code and BoltzTraP2 26.3.1", "known_error": "We have no test with 4f electrons in the core, and in our tests against HSE06 with spin–orbit coupling, r²SCAN's mean masses were 8% off for the electrons of 12 semiconductors and 13% off for the holes of nine, which were mostly too light."}, "notes": ["The layers lie in the ab plane.", "A carrier's mass is the harmonic mean over directions.", "The distance to the next band is the least at one k-point, among the states within 0.1 eV of the edge.", "Spin–orbit coupling on its heavy atoms can change the masses markedly.", "Real 4f levels, which are left out, can lie within the gap, and then take the place of a band edge.", "Coordinates of k are in the reciprocal axes of the conventional cell.", "The remaining notes are on the crystal's structure and ground state.", "Dy is calculated as trivalent, with its 4f electrons held in the core, so their moment and levels are left out. Its PAW file is pslibrary's, regenerated with an added f projector that was set by agreement with VASP.", "The gap in r²SCAN+rVV10 is typically 20 to 30% too narrow, by our tests.", "With spin–orbit coupling a gap in r²SCAN+rVV10 is usually too narrow, so it needn't be nearer the real one than the gap without.", "The ground state's values with spin–orbit coupling are our DFT code's without it, plus the changes that VASP finds in r²SCAN, since our DFT code can't add it with our PAW files that hold 4f electrons in the core."], "caution": "The crystal's structure or ground state is in some doubt; see the notes after the results.", "structure": {"origin_choice": 2, "cell": {"a": 4.31, "b": 6.08, "c": 8.64}, "sites": [["Dy", "2a", 0.25, 0.25, 0.1343], ["Te", "2b", 0.25, 0.75, 0.1185], ["I", "2b", 0.25, 0.75, 0.6199]], "relaxed_in": "r²SCAN+rVV10", "starting_structure": "a calculated one, made by putting other elements into a structure from the Materials Project or the Crystallography Open Database and relaxing it with the learned potential PET-OMat"}, "values": {"electron_mass_mₑ": 0.7, "electron_masses_by_direction_mₑ": {"along a": 0.57, "along b": 0.63, "along c": 1.1}, "electron_mass_within_layers_mₑ": 0.6, "electron_density_of_states_mass_mₑ": 1.5, "effective_density_of_conduction_states_at_300_K_per_cm3": 4.5e+19, "conduction_bottom_at": "zone-boundary point k = (0.5, 0, 0)", "distance_to_the_next_conduction_band_eV": 0.0, "hole_mass_mₑ": 0.53, "hole_masses_by_direction_mₑ": {"along a": 0.26, "along b": 0.56, "along c": 39}, "hole_mass_within_layers_mₑ": 0.35, "hole_density_of_states_mass_mₑ": 1.1, "effective_density_of_valence_states_at_300_K_per_cm3": 3e+19, "valence_top_at": "Γ", "distance_to_the_next_valence_band_eV": 0.13}, "ground_state": {"method": "r²SCAN+rVV10", "program": "our DFT code", "energy_above_hull_meV_per_atom": 4, "magnetic_order_without_4f_moments": "none"}, "notes_on_the_results": {"notes": ["Two bands meet at the conduction bottom, to within 5 meV.", "The remaining notes are on the crystal's structure and ground state.", "The crystal's relaxation moved far from the starting structure.", "The ground state's band edges weren't searched for again with spin–orbit coupling, so its gap with that may be too wide."]}, "run_times": {"this_property": ["Our DFT code, r²SCAN+rVV10 single point with band energies, 2 runs (6 atoms, 54 k-points): 13 s (bands at 1 k-point) and 17 s (bands at 54 k-points) on 4 vCPUs (Intel Xeon).", "Our DFT code, r²SCAN+rVV10 single point with band energies, 5 runs (6 atoms, 54 k-points): from 8 s (bands at 204 k-points) to 12 s (bands at 320 k-points) on 16 vCPUs (Intel Xeon), summing to 48 s.", "BoltzTraP2, band interpolation and Boltzmann transport (6 atoms, 5 bands, 639 irreducible k-points): 26 s on 4 vCPUs (AMD EPYC).", "Together these used 17 vCPU-minutes."]}}